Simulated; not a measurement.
{"material": "amorphous Ge₃₁Sb₂₃As₈Te₃₈", "nominal_atomic_percent": {"As": 8.0, "Ge": 31.0, "Sb": 23.0, "Te": 38.0}, "how_its_cells_were_made": "A learned potential (a NEP) cooled 6 melts of about 100 atoms (starting temperature 1200 K) at 0.7 K/ps, under 0.3 GPa, and another, PET-MAD, annealed them. VASP, in r²SCAN+rVV10 without spin, then relaxed each glass's atoms and volume at 0 K. The melts were cooled under a load, which was chosen to bring six trial glasses near their measured densities. So fast a quench leaves more disorder than a real glass has, and the composition may really crystallise or unmix.", "cells": 6, "density": {"method": "The volume that VASP's r²SCAN+rVV10 gave after the learned potential's quench.", "known_error": "It was about 4% under the measured density in 32 chalcogenide glasses and films.", "g_per_cm3": 5.63}, "thermal_conductivity": {"method": "Calculated by the harmonic theory of Allen and Feldman, in r²SCAN+rVV10 without spin, by our plane-wave PAW DFT code. That relaxed each cell's atoms again at its volume, to 0.003 eV/Å, and found its force constants by perturbation theory, at 300 eV and Γ. They were interpolated to 4×4×4 wavevectors. The long-ranged forces of the Born charges are left out in every cell, where the filled and empty levels at that k-point, which may be a defect's, lie within 0.5 eV, and the levels there are smeared by 0.05 eV. A mode's diffusivity sums its couplings to the others by the heat flux, and we gave that sum's delta function a Gaussian's standard deviation of 0.31 to 0.35 meV, which is four spacings of the lower half of the modes. The modes have Bose–Einstein statistics, and the structure is frozen at every temperature. Anharmonicity, the long free paths of sound waves, any electrons' heat and a film's interfaces are left out.", "known_error": "It usually reads low, and it failed its check on changes. For about 35 chalcogenide glasses and films at room temperature, it gave a median of about 0.75 of the measured value, and 0.6 to 1.15 for eight in ten. Most bulk selenides read about 0.7, as did Ge₂Sb₂Te₅, the best-measured film, while one laboratory's films and two Te-rich glasses mostly read high. It followed the changes among bulk Ge–Ga–Se glasses, but among like tellurides it did worse than assuming none. Other temperatures are unchecked, and many such glasses soften or crystallise below 600 K.", "numerical_tests": "In tests on about ten chalcogenide cells, another k-point moved the value at 300 K by up to 4%, and the recommended 500 eV by about 1% at most. Leaving out the Born charges' forces lowered it by 2 to 6%. VASP's force constants, with our own sum, gave 7% more in one cell. Twice the atoms moved GeSe₂'s by −1 ± 3%.", "cautions": ["Some of these results are doubtful; see the notes after them."], "at_300_k_w_per_m_k": 0.159, "its_standard_error_over_the_cells": 0.003, "by_cell_at_300_k_w_per_m_k": {"1": 0.162, "2": 0.148, "3": 0.157, "4": 0.155, "5": 0.167, "6": 0.166}, "thermal_diffusivity_at_300_k_mm2_per_s": 0.123, "by_temperature_w_per_m_k": {"100 K": 0.148, "150 K": 0.155, "200 K": 0.157, "250 K": 0.158, "300 K": 0.159, "400 K": 0.16, "500 K": 0.16, "600 K": 0.16}, "notes_on_the_results": {"cautions": ["In cells 1 and 2, some interpolated modes away from Γ are imaginary, and are left out."]}}, "minimum_thermal_conductivity": {"method": "Cahill and Pohl's formula, for comparison, with the speeds of sound from Voigt's averages of VASP's r²SCAN+rVV10 elastic constants. For those a learned potential proposed how the ions follow a strain.", "known_error": "It reads high. For about 35 chalcogenides, the value at 300 K was a median 1.3 times the measured one, and 1.1 to 2.1 for eight in ten. Such cells' Young's moduli average about 14% under the measured ones, so the speeds are probably a little low.", "longitudinal_and_transverse_speeds_km_per_s": [2.58, 1.41], "at_300_k_w_per_m_k": 0.3, "at_high_temperature_w_per_m_k": 0.3}, "thermodynamics": {"method": "Our harmonic sums over the same r²SCAN+rVV10 modes of our DFT code, at constant volume.", "known_error": "They weren't checked against measurements. They leave out anharmonicity, expansion, the glass transition and the configurational entropy.", "heat_capacity_j_per_g_k": {"100 K": 0.185, "150 K": 0.21, "200 K": 0.221, "250 K": 0.227, "300 K": 0.23, "400 K": 0.233, "500 K": 0.235, "600 K": 0.235}, "vibrational_entropy_at_300_k_j_per_k_and_mole_of_atoms": 45.3, "zero_point_energy_mev_per_atom": 21.3}, "vibrations": {"method": "Our sums over the same harmonic r²SCAN+rVV10 modes and Allen–Feldman diffusivities of our DFT code, with the cells pooled. A participation ratio is 1 where all atoms share a mode's energy equally.", "known_error": "They weren't checked against measurements. In four cells of various glasses, VASP's wavenumbers agreed within about 5 cm⁻¹ (root mean square). So small a cell describes the lowest band poorly, and overstates a localised mode's participation ratio.", "columns": ["per cent of the modes", "their mean diffusivity in mm²/s", "per cent of the conductivity at 300 K", "their mean participation ratio at Γ"], "by_wavenumber_per_cm": {"0 to 20": [2.2, 0.577, 10.4, 0.31], "20 to 40": [9.6, 0.306, 24.6, 0.44], "40 to 60": [14.5, 0.216, 26.2, 0.46], "60 to 80": [14.7, 0.159, 19.5, 0.47], "80 to 100": [9.6, 0.102, 8.1, 0.36], "100 to 120": [5.9, 0.054, 2.6, 0.22], "120 to 140": [7.5, 0.047, 2.8, 0.22], "140 to 160": [9.2, 0.038, 2.8, 0.2], "160 to 180": [7.0, 0.021, 1.2, 0.14], "180 to 200": [6.5, 0.016, 0.8, 0.1], "200 to 220": [5.3, 0.014, 0.6, 0.08], "220 to 240": [4.0, 0.008, 0.3, 0.06], "240 to 260": [2.7, 0.005, 0.1, 0.05], "260 to 280": [1.3, 0.002, 0.0, 0.04], "280 to 300": [0.2, 0.0, 0.0, 0.03], "300 to 320": [0.1, 0.0, 0.0, 0.02]}}, "run_times": ["r²SCAN+rVV10 relaxation, perturbation theory and Allen–Feldman sums in our DFT code, 6 runs (97 to 103 atoms): 1,002 to 3,123 s each on 16 vCPUs (AMD EPYC)."]}